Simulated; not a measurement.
{"material": "amorphous SiO₂/largely crystalline HfO₂ with an oxide layer of 75% Mo and 25% Ge", "family": "dipole layers between amorphous silica and largely crystalline hafnia", "design": {"dopant": "Ge", "codopant": "Mo", "share": 75}, "added_cations_1e14_per_cm2": {"Ge": 1.81, "Mo": 5.44}, "method": "Learned potentials made this structure. NEP89 quenched the two films, and PET-MAD relaxed them, and then, with every mass set to 25 u, melted the middle of the stack at 5000 K, held it at 3200 K for 4.5 ps, cooled it to 1400 K in 9 ps and then to 100 K, and relaxed it. r²SCAN at 500 eV (PAW, Γ point, dipole correction) then relaxed it for up to 12 steps, towards 0.12 eV/Å. Atoms tagged 0 stayed where the potentials put them, and those tagged 2 moved as one body. The undoped stacks' and crystalline oxides' values were calculated beforehand in the DFT code, with the same PAW files. A threshold shift is the vacuum step of a blank, which is the same stack with a layer of HfO₂, less this stack's.", "check_against_measurements": "This method missed its check: for six elements, differences between mean shifts were 0.32 V off, where 0.25 was allowed and predicting no change gives 0.44. That supports a large change's direction, and not its size. The other quantities are unchecked. No measured shift was compared for Ge. No measured shift was compared for Mo.", "limits": "There is no silicon channel, gate metal or fixed charge, and the layer was put at the interface by hand. The potentials have no explicit long-range electrostatics. PET-MAD's energies favour large dipoles more than r²SCAN's do, so it probably exaggerates differences between layers. The slab's free faces can set its gap. The melt's height is fixed by an assumed volume for each oxide, which the added thickness mostly repeats.", "note": "This is one small glass. Its step scatters from glass to glass by 0.6 to 1.2 V, depending on the layer, so only the mean of many is a prediction. A state's shares are as the DFT code divides it among the atoms, and another division would give other shares.", "zero_of_the_shifts": "The blank only adds HfO₂ to HfO₂, which should shift nothing, yet its vacuum step lies 0.26 ± 0.05 V from that of the stack with no layer, for an unknown cause. So the zero of these shifts is unsure by about that much, and those from the blank were mostly more negative than the measured ones. This layer's mean shift is negative from the blank and positive from the stack with no layer, so the calculation doesn't show which way it moves a threshold.", "threshold_shift_of_all_cells_V": {"mean": -0.179, "standard_error": 0.084, "cells": 123, "mean_from_the_stack_with_no_layer": 0.086}, "r2SCAN": {"vacuum_step_hafnia_less_silica_eV": -1.335, "slab_gap_eV": 2.732, "highest_filled_state_shares": {"O": 0.96, "Si": 0.0, "Hf": 0.04, "Mo": 0.0, "Ge": 0.0}, "lowest_empty_state_shares": {"O": 0.38, "Si": 0.0, "Hf": 0.05, "Mo": 0.56, "Ge": 0.0}, "threshold_shift_V": -0.235, "largest_force_left_eV_per_angstrom": 0.053, "dopants": {"Ge": {"effective_coordination_number": 3.99, "oxygen_bond_angstrom": 1.761, "share_of_its_oxygens_on_Si": 0.38, "share_of_its_oxygens_on_Hf": 0.38}, "Mo": {"effective_coordination_number": 3.61, "oxygen_bond_angstrom": 1.762, "share_of_its_oxygens_on_Si": 0.12, "share_of_its_oxygens_on_Hf": 0.42}}, "Si_O_Si_bridges": 45, "oxygens_on_one_Si": 6, "O_O_bonds": 0}, "structure_from_the_learned_potentials": {"cell_angstrom": [10.5, 10.5, 30.0], "elements": "O Si Si O O Si Si O O Si O O O O O O Si Si O O O O O Si O O O O O Si O O Si Si Si O O O O O Si O Si O O Si O Si O O O O O O Si Si Si O Si O Si O O O O O Si Si Si O O O O O O O Hf O O Hf Hf O Hf O Hf O O Hf O O O Hf O O Hf O Hf O O Hf O O O O Hf O O O Hf Hf O O O Hf O Hf O Hf O O O Hf O Hf O Hf O O O Hf O O Hf O O Hf O Hf O O O Hf O O O O O O O O O O O O Mo Mo Mo O Mo O O Ge O O O Ge O Mo O O Mo O O O", "tags": "011101101001001000001100111100000101100011010011010001100011010011011000122121121211212112122221111211222212211222212111211221121211122122112122111111111111111111111111111111", "positions_angstrom": [[3.617, 1.126, 7.174], [0.337, 0.718, 11.409], [8.235, 1.862, 11.672], [8.183, 1.378, 10.099], [2.63, 7.328, 5.348], [6.947, 5.617, 11.4], [3.079, 1.516, 11.299], [6.095, 4.151, 5.584], [7.824, 5.843, 12.747], [1.507, 3.139, 5.97], [9.418, 0.23, 5.801], [1.782, 8.153, 9.746], [2.141, 4.634, 5.731], [0.182, 6.115, 5.793], [5.988, 2.763, 9.911], [10.441, 2.784, 5.638], [6.279, 2.517, 5.775], [1.749, 6.162, 6.124], [7.219, 9.412, 6.653], [8.988, 1.961, 7.724], [0.72, 9.67, 11.603], [1.248, 7.203, 12.188], [2.459, 2.173, 5.074], [8.832, 9.543, 6.754], [8.644, 3.385, 12.12], [4.359, 8.684, 10.614], [9.784, 7.619, 10.587], [3.687, 0.18, 11.952], [9.32, 8.074, 6.358], [2.61, 7.685, 8.443], [4.846, 8.746, 6.114], [6.202, 2.205, 7.374], [6.778, 5.261, 6.575], [8.725, 4.569, 13.244], [9.443, 6.507, 6.729], [0.141, 1.021, 9.814], [4.102, 2.655, 11.809], [1.699, 2.822, 7.565], [9.465, 6.393, 8.361], [7.808, 2.2, 5.323], [0.754, 8.198, 10.995], [5.918, 6.708, 10.802], [3.26, 8.761, 5.891], [0.222, 5.178, 10.5], [5.09, 1.649, 5.058], [9.194, 1.832, 6.099], [2.977, 1.576, 9.675], [4.411, 9.266, 12.117], [9.324, 9.931, 8.253], [8.089, 5.466, 10.264], [3.969, 6.852, 8.757], [2.619, 8.9, 7.368], [6.53, 4.688, 8.075], [9.47, 0.976, 12.255], [5.656, 2.879, 11.481], [3.077, 2.262, 8.201], [6.088, 8.315, 7.02], [6.265, 6.781, 6.53], [9.51, 6.148, 9.928], [1.569, 1.663, 11.882], [3.602, 1.123, 5.543], [5.988, 4.402, 11.834], [8.343, 5.433, 6.23], [1.749, 6.509, 7.731], [10.284, 4.991, 13.349], [8.391, 8.28, 13.93], [5.746, 3.326, 8.452], [9.265, 0.934, 8.958], [5.095, 7.573, 9.731], [5.972, 8.356, 8.653], [3.092, 10.142, 5.041], [4.138, 3.494, 8.301], [0.246, 1.597, 15.973], [0.232, 7.925, 22.936], [0.281, 9.676, 24.891], [9.288, 9.726, 21.532], [1.647, 9.674, 23.416], [2.096, 6.774, 14.975], [1.54, 9.585, 21.267], [6.896, 2.668, 23.434], [10.307, 8.218, 20.785], [5.485, 0.923, 22.946], [7.821, 2.804, 19.526], [3.741, 8.164, 19.574], [9.488, 4.419, 24.526], [7.925, 5.864, 17.304], [8.34, 9.672, 24.956], [10.432, 4.48, 20.803], [1.385, 4.516, 19.375], [8.007, 4.418, 23.148], [9.065, 4.458, 19.25], [6.896, 6.169, 23.434], [3.083, 9.673, 24.95], [8.342, 6.172, 24.956], [1.647, 2.674, 23.413], [5.909, 1.667, 19.032], [5.321, 7.79, 20.834], [3.986, 2.851, 20.981], [9.274, 2.706, 20.983], [6.899, 9.67, 23.43], [1.241, 7.681, 19.211], [5.942, 9.709, 21.109], [5.526, 2.668, 24.907], [5.48, 4.417, 22.948], [1.646, 6.175, 23.416], [2.762, 7.925, 23.132], [9.397, 6.328, 20.848], [8.01, 7.92, 23.143], [9.486, 7.921, 24.526], [5.239, 4.445, 20.845], [6.68, 6.221, 21.274], [5.482, 7.914, 22.947], [8.34, 2.668, 24.959], [9.488, 0.921, 24.525], [5.527, 6.166, 24.907], [2.21, 9.537, 19.252], [0.23, 4.423, 22.934], [5.129, 1.08, 20.892], [8.114, 2.83, 17.429], [8.629, 8.229, 19.295], [0.283, 2.674, 24.892], [2.486, 2.766, 19.559], [3.813, 4.488, 19.024], [4.229, 4.422, 24.528], [5.525, 9.67, 24.897], [2.526, 6.236, 19.728], [1.4, 6.122, 21.338], [2.764, 0.922, 23.13], [0.744, 1.832, 18.753], [4.229, 7.921, 24.528], [6.155, 7.296, 19.018], [5.913, 9.324, 12.717], [10.217, 0.849, 20.865], [2.76, 4.426, 23.132], [0.282, 6.172, 24.892], [5.239, 8.196, 17.477], [0.235, 0.928, 22.934], [4.23, 0.921, 24.527], [6.485, 9.795, 18.064], [1.32, 2.593, 21.232], [8.013, 0.92, 23.139], [7.888, 6.169, 19.44], [3.084, 2.673, 24.943], [3.083, 6.175, 24.947], [4.59, 5.977, 14.308], [0.161, 9.989, 19.353], [5.628, 4.187, 16.499], [6.676, 1.797, 12.166], [6.554, 2.64, 21.279], [6.064, 8.333, 15.691], [3.565, 8.3, 13.096], [10.218, 4.496, 16.604], [1.585, 10.059, 17.246], [4.008, 9.826, 17.503], [0.215, 0.665, 17.372], [6.992, 9.15, 14.28], [8.557, 4.348, 16.561], [9.107, 10.24, 17.177], [3.132, 6.561, 13.674], [5.541, 1.267, 16.121], [2.869, 4.253, 16.065], [8.158, 9.799, 18.623], [3.582, 2.229, 17.718], [4.084, 6.112, 21.06], [3.414, 0.651, 19.824], [0.892, 5.456, 12.105], [4.012, 6.553, 17.282], [4.879, 0.973, 17.616], [8.198, 4.16, 14.728], [8.42, 0.788, 19.562], [4.122, 4.711, 17.093], [2.52, 5.062, 12.596], [6.566, 4.471, 19.381], [7.51, 0.196, 14.694]]}, "structure_after_r2SCAN": {"cell_angstrom": [10.5, 10.5, 30.0], "elements": "O Si Si O O Si Si O O Si O O O O O O Si Si O O O O O Si O O O O O Si O O Si Si Si O O O O O Si O Si O O Si O Si O O O O O O Si Si Si O Si O Si O O O O O Si Si Si O O O O O O O Hf O O Hf Hf O Hf O Hf O O Hf O O O Hf O O Hf O Hf O O Hf O O O O Hf O O O Hf Hf O O O Hf O Hf O Hf O O O Hf O Hf O Hf O O O Hf O O Hf O O Hf O Hf O O O Hf O O O O O O O O O O O O Mo Mo Mo O Mo O O Ge O O O Ge O Mo O O Mo O O O", "tags": "011101101001001000001100111100000101100011010011010001100011010011011000122121121211212112122221111211222212211222212111211221121211122122112122111111111111111111111111111111", "positions_angstrom": [[3.617, 1.126, 7.174], [0.338, 0.772, 11.394], [8.228, 1.88, 11.646], [8.156, 1.34, 10.091], [2.63, 7.328, 5.348], [6.925, 5.663, 11.427], [3.07, 1.549, 11.294], [6.095, 4.151, 5.584], [7.801, 5.825, 12.785], [1.507, 3.139, 5.97], [9.418, 0.23, 5.801], [1.778, 8.143, 9.748], [2.141, 4.634, 5.731], [0.182, 6.115, 5.793], [6.002, 2.772, 9.91], [10.441, 2.784, 5.638], [6.279, 2.517, 5.775], [1.749, 6.162, 6.124], [7.219, 9.412, 6.653], [8.988, 1.961, 7.724], [0.74, 9.727, 11.57], [1.205, 7.264, 12.201], [2.459, 2.173, 5.074], [8.832, 9.543, 6.754], [8.644, 3.418, 12.042], [4.35, 8.744, 10.574], [9.765, 7.693, 10.565], [3.662, 0.211, 11.957], [9.32, 8.074, 6.358], [2.61, 7.685, 8.443], [4.846, 8.746, 6.114], [6.202, 2.205, 7.374], [6.778, 5.261, 6.575], [8.756, 4.564, 13.202], [9.443, 6.507, 6.729], [0.129, 1.07, 9.801], [4.099, 2.687, 11.789], [1.699, 2.822, 7.565], [9.465, 6.393, 8.361], [7.808, 2.2, 5.323], [0.74, 8.247, 10.986], [5.88, 6.76, 10.855], [3.26, 8.761, 5.891], [0.216, 5.248, 10.478], [5.09, 1.649, 5.058], [9.194, 1.832, 6.099], [2.975, 1.574, 9.67], [4.406, 9.306, 12.084], [9.324, 9.931, 8.253], [8.063, 5.571, 10.285], [3.969, 6.852, 8.757], [2.619, 8.9, 7.368], [6.53, 4.688, 8.075], [9.47, 1.016, 12.24], [5.655, 2.903, 11.475], [3.077, 2.262, 8.201], [6.088, 8.315, 7.02], [6.265, 6.781, 6.53], [9.496, 6.214, 9.929], [1.561, 1.724, 11.868], [3.602, 1.123, 5.543], [5.967, 4.433, 11.807], [8.343, 5.433, 6.23], [1.749, 6.509, 7.731], [10.308, 5.007, 13.293], [8.512, 8.323, 13.551], [5.746, 3.326, 8.452], [9.253, 0.932, 8.954], [5.082, 7.596, 9.735], [5.972, 8.356, 8.653], [3.092, 10.142, 5.041], [4.138, 3.494, 8.301], [0.546, 1.522, 15.731], [0.476, 7.963, 22.768], [0.524, 9.714, 24.723], [9.553, 9.742, 21.38], [1.89, 9.712, 23.248], [2.172, 6.751, 14.961], [1.792, 9.634, 21.1], [7.139, 2.705, 23.267], [10.571, 8.236, 20.62], [5.728, 0.96, 22.778], [8.092, 2.815, 19.387], [4.037, 8.222, 19.372], [9.731, 4.456, 24.359], [8.264, 5.896, 17.162], [8.583, 9.71, 24.788], [10.71, 4.494, 20.625], [1.663, 4.548, 19.199], [8.25, 4.455, 22.98], [9.348, 4.467, 19.069], [7.139, 6.206, 23.266], [3.326, 9.71, 24.782], [8.585, 6.21, 24.788], [1.89, 2.711, 23.245], [6.203, 1.674, 18.893], [5.597, 7.822, 20.654], [4.254, 2.879, 20.8], [9.542, 2.731, 20.832], [7.142, 9.707, 23.262], [1.522, 7.722, 19.075], [6.213, 9.74, 20.95], [5.769, 2.706, 24.739], [5.723, 4.455, 22.78], [1.889, 6.212, 23.248], [3.005, 7.962, 22.964], [9.67, 6.343, 20.671], [8.254, 7.957, 22.975], [9.729, 7.958, 24.358], [5.501, 4.478, 20.676], [6.941, 6.256, 21.109], [5.725, 7.951, 22.78], [8.584, 2.705, 24.792], [9.731, 0.959, 24.357], [5.77, 6.204, 24.739], [2.471, 9.573, 19.081], [0.474, 4.461, 22.767], [5.391, 1.107, 20.729], [8.42, 2.784, 17.316], [8.899, 8.26, 19.14], [0.526, 2.711, 24.724], [2.764, 2.791, 19.368], [4.1, 4.52, 18.854], [4.472, 4.459, 24.36], [5.768, 9.708, 24.729], [2.804, 6.264, 19.553], [1.67, 6.151, 21.163], [3.007, 0.96, 22.962], [1.057, 1.862, 18.509], [4.472, 7.958, 24.36], [6.43, 7.313, 18.847], [5.914, 9.391, 12.663], [10.47, 0.859, 20.714], [3.003, 4.464, 22.964], [0.525, 6.21, 24.725], [5.491, 8.224, 17.321], [0.478, 0.965, 22.766], [4.474, 0.958, 24.359], [6.759, 9.809, 17.89], [1.583, 2.629, 21.041], [8.256, 0.958, 22.972], [8.163, 6.193, 19.268], [3.327, 2.711, 24.775], [3.326, 6.213, 24.78], [4.664, 5.987, 14.237], [0.432, 10.038, 19.186], [5.937, 4.251, 16.364], [6.678, 1.83, 12.17], [6.808, 2.676, 21.126], [6.335, 8.279, 15.539], [3.591, 8.303, 13.052], [10.508, 4.434, 16.395], [1.858, 10.03, 17.079], [4.311, 9.888, 17.262], [0.502, 0.662, 17.171], [7.146, 9.148, 14.092], [8.845, 4.328, 16.48], [9.387, 10.241, 17.011], [3.188, 6.567, 13.639], [5.924, 1.36, 15.994], [3.178, 4.226, 15.894], [8.431, 9.828, 18.453], [3.909, 2.273, 17.55], [4.35, 6.156, 20.881], [3.689, 0.67, 19.651], [0.905, 5.521, 12.07], [4.249, 6.582, 17.128], [5.197, 1.008, 17.443], [8.334, 4.104, 14.697], [8.686, 0.798, 19.42], [4.408, 4.741, 16.92], [2.548, 5.13, 12.508], [6.847, 4.492, 19.226], [7.717, 0.163, 14.54]]}, "run_times": ["melt and quench of 2 cells with the learned potential PET-MAD, 64 runs (174 atoms): 3,781 to 7,024 s each on 4 vCPUs (AMD EPYC, Intel Xeon).", "r²SCAN relaxation, 128 runs (174 atoms): 132 to 1,080 s each on 16 vCPUs (AMD EPYC, Intel Xeon).", "HSE06 single point, 3 runs (174 atoms): 662 to 1,084 s each on 16 vCPUs (AMD EPYC, Intel Xeon)."]}